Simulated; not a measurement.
{"formula": "Zr3TiO8", "space_group": "I-42m", "property": "effective masses", "method": {"name": "r²SCAN without spin–orbit coupling or phonons, as the bare bands' conductivity masses, averaged over each edge's carriers at 300 K", "program": "The DFT code and BoltzTraP2 26.3.1", "known_error": "We have no test on bands as narrow as its electrons', whose masses depend strongly on the functional, and whose real carriers often hop as small polarons, while in our tests the holes' masses of nine semiconductors were 13% off HSE06's."}, "notes": ["A carrier's mass is the harmonic mean over directions.", "The distance to the next band is the least at one k-point, among the states within 0.1 eV of the edge.", "Values are capped at 50 mₑ. A heavier mass is only rough, and the interpolation's noise can make it far too light.", "Coordinates of k are in the reciprocal axes of the conventional cell.", "The remaining notes are on the crystal's structure and ground state.", "In a wide-gap oxide of Ti, V, Nb, Ta, Mo or W, the gap in r²SCAN is typically 0 to 15% below the measured edge of absorption, by our tests."], "structure": {"cell": {"a": 5.041, "c": 10.46}, "sites": [["Zr", "2a", 0, 0, 0], ["Zr", "4d", 0, 0.5, 0.25], ["Ti", "2b", 0, 0, 0.5], ["O", "8i", 0.2074, 0.2074, 0.157], ["O", "8i", 0.2222, 0.2222, 0.4084]], "relaxed_in": "r²SCAN", "starting_structure": "a calculated one from the Materials Project"}, "values": {"electron_mass_mₑ": 3.2, "electron_masses_by_direction_mₑ": {"in the ab plane": 2.1, "along c": "over 50"}, "electron_density_of_states_mass_mₑ": 6.3, "effective_density_of_conduction_states_at_300_K_per_cm3": 4e+20, "conduction_bottom_at": "zone-boundary point k = (0.5, 0.5, 0)", "distance_to_the_next_conduction_band_eV": 0.15, "hole_mass_mₑ": 2.3, "hole_masses_by_direction_mₑ": {"in the ab plane": 2.4, "along c": 2.0}, "hole_density_of_states_mass_mₑ": 3.8, "effective_density_of_valence_states_at_300_K_per_cm3": 1.9e+20, "valence_top_at": "zone-boundary point k = (0, 0, 1)", "distance_to_the_next_valence_band_eV": 0.0}, "ground_state": {"method": "r²SCAN", "program": "dft", "energy_above_hull_meV_per_atom": 22, "magnetic_order": "none"}, "notes_on_the_results": {"notes": ["Electrons, whose edge lies at the zone-boundary point k = (0.5, 0.5, 0): 2.11 mₑ in the ab plane and 610 along c, with a harmonic mean of 3.16. Their density-of-states mass, with all bands and valleys, is 6.29 mₑ. At the edge's own wavevector, the next band lies 0.56 eV higher. Among the states within 0.1 eV of the edge, that vertical distance falls to about 0.15 eV.", "Two bands meet at the valence top."]}, "run_times": {"this_property": ["r²SCAN single point with band energies, 3 runs (12 atoms, 75 k-points): from 12 s (bands at 48 k-points) to 21 s (bands at 269 k-points) on 4 vCPUs, summing to 46 s.", "r²SCAN single point with band energies, 2 runs (12 atoms, 75 k-points, bands at 320 k-points): 10 to 12 s each on 16 vCPUs (AMD EPYC).", "BoltzTraP2, band interpolation and Boltzmann transport (12 atoms, 6 bands, 368 irreducible k-points): 7 s on 4 vCPUs (AMD EPYC).", "Together these used 9.4 vCPU-minutes."]}}